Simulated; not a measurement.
{"formula": "CsCdAuS2", "space_group": "Cmme", "property": "surface energy and band edges", "of": {"face": "(2 4 1)", "termination": "S, with Cs at 1.11 Å beneath it as cut"}, "method": {"name": "r²SCAN+rVV10 on a slab, with HSE06 for the band edges that are marked so", "program": "dft", "known_error": "In our tests on ten faces, ionisation energies were on average 0.4 eV off in HSE06 and 0.8 in r²SCAN, and up to 1.1 and 1.7 too low (MgO), and seven faces' affinities 0.3 and 0.4 eV off on average, and up to 0.9 and 1.2; the surface energy is untested."}, "notes": ["The cut isn't flat, but goes round some atoms.", "The cut breaks 12.9 Cs–S (3.52 to 3.82 Å) and 3.2 Cd–S (2.59 Å) bonds per nm², for the two new faces together.", "The slab is bare and stoichiometric. A learned potential (PET-OMat) chose its cut and starting positions, from which r²SCAN+rVV10 relaxed it, with its middle held. A reconstruction may have been missed.", "The remaining notes are on the crystal's structure and ground state.", "The gap in r²SCAN+rVV10 is typically 20 to 30% too narrow, by our tests.", "With spin–orbit coupling a gap in r²SCAN+rVV10 is usually too narrow, so it needn't be nearer the real one than the gap without."], "caution": "Some of these results are doubtful; see the notes after them.", "structure": {"cell": {"a": 6.532, "b": 13.949, "c": 6.056}, "sites": [["Cs", "4g", 0, 0.25, 0.2713], ["Cd", "4a", 0.25, 0, 0], ["Au", "4d", 0, 0, 0.5], ["S", "8m", 0, 0.1103, 0.7869]], "relaxed_in": "r²SCAN+rVV10", "starting_structure": "a measured one from the Crystallography Open Database", "slab": {"atoms": 80, "thickness_A": 17.7, "surface_cell": {"a": 9.8, "b": 13.47, "gamma": 70.5}}}, "values": {"surface_energy_J_per_m2": 0.46, "ionisation_energy_eV": 4.79, "electron_affinity_eV": 2.26, "ionisation_energy_hse06_eV": 5.13, "electron_affinity_hse06_eV": 2.05, "gap_at_face_eV": 2.53, "tensile_surface_stress_averaged_over_directions_N_per_m": 0.4, "outer_atoms_move_out_from_slab_middle_A": {"S": -0.16}}, "ground_state": {"method": "r²SCAN+rVV10", "program": "dft", "energy_above_hull_meV_per_atom": 0, "magnetic_order": "none"}, "notes_on_the_results": {"notes": ["Relaxing moves Cs atoms by up to 2.1 Å, so the values are of a face that has rearranged, and may no longer end as it was cut.", "The values leave out spin–orbit coupling, which takes the crystal's gap from 2.53 to 2.39 eV, and can move both band edges."]}, "run_times": {"this_property": ["The learned potential PET-OMat, first guess at the structure, which DFT may not use (10 atoms): 13 s on 4 vCPUs (AMD EPYC).", "The learned potential PET-OMat, screening and relaxations of candidate slabs, 3 runs (at most 128 atoms): from 1.8 min (1 face) to 4.8 min (14 faces) on 16 vCPUs, summing to 8.3 min.", "r²SCAN+rVV10 relaxation in a fixed cell, 8 runs (cell with vacuum): from 13 s (20 atoms, 9 k-points, 4 steps) to 2.3 min (100 atoms, 4 k-points, 8 steps) on 16 vCPUs (AMD EPYC), summing to 10 min.", "r²SCAN+rVV10 single point, 11 runs (cell with vacuum): from 14 s (20 atoms, 16 k-points) to 98 s (100 atoms, 6 k-points) on 16 vCPUs (AMD EPYC), summing to 8.0 min.", "r²SCAN+rVV10 single point, 5 runs: from 11 s (10 atoms, 4×4×4 k-mesh) to 34 s (20 atoms, 36 k-points) on 4 vCPUs (AMD EPYC), summing to 1.9 min.", "r²SCAN+rVV10 single point with band energies, 4 runs (cell with vacuum): from 31 s (30 atoms, 16 k-points, bands at 16 k-points) to 4.1 min (100 atoms, 6 k-points, bands at 14 k-points) on 16 vCPUs (AMD EPYC), summing to 11 min.", "r²SCAN+rVV10 single point with band energies (10 atoms, 36 k-points, bands at 1 k-point): 10 s on 4 vCPUs (AMD EPYC).", "HSE06 single point with band energies (10 atoms, 36 k-points, bands at 5 k-points): 29 s on 16 vCPUs (Intel Xeon).", "HSE06 single point, 4 runs (cell with vacuum): from 19 s (20 atoms, 4 k-points) to 2.8 min (60 atoms, 2 k-points) on 16 vCPUs (AMD EPYC), summing to 6.3 min.", "Together these used 12 vCPU-hours.", "These runs were for 4 cuts of its faces together."]}}